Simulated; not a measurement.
{"property": "core-level binding energies and their shifts (XPS)", "surface": "bare Rh(111)", "species": "The face's own top atoms, with nothing added.", "structure_from": "r²SCAN+rVV10 in our DFT code relaxed it.", "series": ["Core levels of the close-packed faces of bare metals, changing the metal"], "slab": "The slab was cut from the bulk crystal, with 4 atomic layers. The lowest 2 are held at the bulk's places. Here its cell has 64 Rh in all, on 0.99 nm².", "definition": "A binding energy is the energy that takes one electron out of that atom's core shell, with the other electrons relaxed and the nuclei held, as in the main line of an X-ray photoelectron spectrum (XPS). It counts from the Fermi level. For a shift from a gas, the clean face's work function is added. A shift is this line less the other, so that a positive one is a higher binding energy. Its initial-state part is the change in the depth of the shell's Kohn–Sham level without a hole, and its final-state part is the rest, which is negative where the hole is better screened. Satellites, multiplets and vibrations are left out.", "method": "Plane-wave PAW DFT in VASP 6.6.1, in r²SCAN, RPBE and PBEsol, all on that one structure, with a cutoff of 450 eV, real-space projectors, Gaussian smearing of 0.15 eV, a Γ-centred 3×3 mesh, and the Coulomb kernel cut off across the vacuum. The PAW file is Rh. Each energy is the difference of two self-consistent total energies, with and without the hole (ΔSCF). The hole is spherical and has no spin, and the rest of the core is frozen. The runs have no spin. The electron goes to the Fermi level. Our own classical correction, for a charge and its mirror image with the calculated dipole, takes out the repulsion of the hole's periodic images. Charges are Bader's, from critic2, and count the hole's own. They're only a rough guide to a shift, since a hole makes its atom's basin swell, and the border between two atoms of one element moves easily. A bond here is a distance within about 0.4 Å of the sum of two covalent radii.", "scale": "The calculation gives only differences, so each functional is made to match one measured line of each element, which no shift depends on: Rh 3d5/2 at 307.2 eV from the Fermi level in rhodium (as given by the X-Ray Data Booklet).", "known_errors": "Our lab check was on faces of metals, clean and with atoms or small molecules. r²SCAN missed 19 measured shifts of the substrate's own top atoms by 0.07 eV on average, or 20% of their mean size (RPBE by 0.06 eV and PBEsol by 0.06 eV), and by 0.1 at most, and had the right sign in 15 of the 15 of 0.2 eV or more. It missed 34 binding energies by 0.20 eV on average, or 0.05% (RPBE by 0.26 eV and PBEsol by 0.27 eV), and by 0.7 at most. In a change of those from one species or surface to another it missed by 0.29 eV, or 23% of the changes' mean size. That met our own marks. No all-electron calculation has tested the frozen core of Rh. In tests on Al, Cu or Ru, a line moved by 0.02 eV on average and 0.07 at most with the holes twice as far apart, at the same coverage (6 holes, in PBEsol); by 0.01 eV on average and 0.02 at most with a finer k-mesh (6 holes, in PBEsol); by 0.04 eV on average and 0.14 at most with a cutoff of 600 eV and exact projectors (6 holes, in r²SCAN). At the top of a tall species the holes' distance moved one by 0.11 eV. No thicker slab of a metal was tested. A line also depends on its structure: bonds 0.02 Å shorter moved one molecule's Hf 4f by 0.22 eV.", "substrate": {"about": "Its own lines are of a hole in a supercell of 64 atoms of the bulk crystal, at the slab's calculated lattice. The scales' crystals have lattices of their own, so even a pure metal's line can differ a little from the one that sets its scale.", "binding_energy_eV": {"Rh 3d5/2": {"r²SCAN": 307.22, "RPBE": 307.22, "PBEsol": 307.22}}, "clean_face's_work_function_eV": {"r²SCAN": 5.14, "RPBE": 4.97, "PBEsol": 5.29}}, "lines": [{"line": "Rh 3d5/2", "atom": "Rh1", "which_is": "Rh bonded to 9 Rh", "atoms_like_it_with_itself": 16, "bond_lengths_ang": {"Rh": "2.65 to 2.68"}, "height_over_the_clean_face's_outermost_heavy_atom_ang": 0.0, "binding_energy_eV": {"r²SCAN": 306.79, "RPBE": 306.78, "PBEsol": 306.78}, "shifts": [{"from": "the substrate's own line", "eV": {"r²SCAN": -0.43, "RPBE": -0.44, "PBEsol": -0.44}, "initial-state_part_in_r²SCAN_eV": -0.47, "final-state_part_in_r²SCAN_eV": 0.04}], "in_r²SCAN": {"bader_charge_without_and_with_the_hole_e": [-0.05, -0.16], "correction_for_the_hole's_images_already_included_eV": 0.0}}, {"line": "Rh 3d5/2", "atom": "Rh2", "which_is": "Rh bonded to 12 Rh", "atoms_like_it_with_itself": 16, "bond_lengths_ang": {"Rh": "2.64 to 2.68"}, "height_over_the_clean_face's_outermost_heavy_atom_ang": -2.2, "binding_energy_eV": {"r²SCAN": 307.41, "RPBE": 307.4, "PBEsol": 307.4}, "shifts": [{"from": "the substrate's own line", "eV": {"r²SCAN": 0.19, "RPBE": 0.18, "PBEsol": 0.18}, "initial-state_part_in_r²SCAN_eV": 0.15, "final-state_part_in_r²SCAN_eV": 0.04}], "in_r²SCAN": {"bader_charge_without_and_with_the_hole_e": [0.06, -0.09], "correction_for_the_hole's_images_already_included_eV": 0.0}}], "agreement_of_the_functionals": {"shifts_whose_sign_they_agree_on": 2, "shifts_whose_sign_they_disagree_on": 0, "their_mean_span": "0.01 eV, or 4% of the shifts' mean size"}, "structure": {"about": "In Å, with z along the outward normal. The atoms with lines are numbered, and the slab's nearest atoms follow.", "cell_ang": [[10.714, 0.0, 0.0], [-5.357, 9.279, 0.0], [0.0, 0.0, 17.0]], "atoms": ["Rh1 0.00 0.00 0.00", "Rh2 -1.34 0.77 -2.16", "Rh -2.68 1.55 -4.30", "Rh -1.34 -0.77 -4.30", "Rh 0.00 1.55 -4.30", "Rh 1.34 0.77 -2.16", "Rh -2.68 0.00 0.00", "Rh -1.34 2.32 0.00", "Rh 0.00 -1.55 -2.16", "Rh -4.02 0.77 -2.16", "Rh -2.68 -1.55 -2.16", "Rh -2.68 3.09 -2.16", "Rh 0.00 3.09 -2.16", "Rh -1.34 -2.32 0.00", "Rh 1.34 -2.32 0.00", "Rh 2.68 0.00 0.00", "Rh 1.34 2.32 0.00"]}, "run_times": ["the ground state of a slab in VASP, in PBEsol and then RPBE and then r²SCAN (64 atoms): 1,167 s on 16 vCPUs (AMD EPYC).", "a core hole of a slab in VASP, in PBEsol and then RPBE and then r²SCAN, 2 runs (64 atoms): 1,634 to 1,882 s each on 16 vCPUs (AMD EPYC).", "the ground state of a crystal in VASP, in PBEsol and then RPBE and then r²SCAN (64 atoms): 2,800 s on 16 vCPUs (AMD EPYC).", "a core hole of a crystal in VASP, in PBEsol and then RPBE and then r²SCAN (64 atoms): 3,972 s on 16 vCPUs (AMD EPYC)."]}